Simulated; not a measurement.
{"formula": "HfOS", "space_group": "P4/nmm", "property": "effective masses", "method": {"name": "r²SCAN without spin–orbit coupling or phonons, as the bare bands' conductivity masses, averaged over each edge's carriers at 300 K", "program": "The DFT code and BoltzTraP2 26.3.1", "known_error": "In our tests against HSE06 with spin–orbit coupling, r²SCAN's mean masses were 8% off for the electrons of 12 semiconductors and 13% off for the holes of nine, which were mostly too light."}, "notes": ["A carrier's mass is the harmonic mean over directions.", "The distance to the next band is the least at one k-point, among the states within 0.1 eV of the edge.", "The remaining notes are on the crystal's structure and ground state.", "The gap in r²SCAN is typically 20 to 30% too narrow, by our tests.", "With spin–orbit coupling a gap in r²SCAN is usually too narrow, so it needn't be nearer the real one than the gap without."], "structure": {"origin_choice": 2, "cell": {"a": 3.568, "c": 6.355}, "sites": [["Hf", "2c", 0.25, 0.25, 0.1962], ["O", "2a", 0.75, 0.25, 0], ["S", "2c", 0.25, 0.25, 0.6291]], "relaxed_in": "r²SCAN", "starting_structure": "a calculated one from the Materials Project"}, "values": {"electron_mass_mₑ": 0.4, "electron_masses_by_direction_mₑ": {"in the ab plane": 0.32, "along c": 0.73}, "electron_density_of_states_mass_mₑ": 0.42, "effective_density_of_conduction_states_at_300_K_per_cm3": 6.9e+18, "conduction_bottom_at": "Γ", "distance_to_the_next_conduction_band_eV": 1.1, "hole_mass_mₑ": 0.67, "hole_masses_by_direction_mₑ": {"in the ab plane": 0.54, "along c": 1.2}, "hole_density_of_states_mass_mₑ": 1.2, "effective_density_of_valence_states_at_300_K_per_cm3": 3.4e+19, "valence_top_at": "Γ", "distance_to_the_next_valence_band_eV": 0.0}, "ground_state": {"method": "r²SCAN", "program": "dft", "energy_above_hull_meV_per_atom": 56, "magnetic_order": "none"}, "notes_on_the_results": {"notes": ["Two bands meet at the valence top, to within 5 meV.", "The remaining notes are on the crystal's structure and ground state.", "The crystal lies 56 meV per atom above another structure of this formula, one from the Materials Project in space group P2_13."]}, "run_times": {"this_property": ["r²SCAN single point with band energies, 6 runs (6 atoms, 128 k-points): from 7 s (bands at 75 k-points) to 11 s (bands at 320 k-points) on 4 vCPUs (AMD EPYC), summing to 53 s.", "BoltzTraP2, band interpolation and Boltzmann transport (6 atoms, 3 bands, 363 irreducible k-points): 18 s on 4 vCPUs (AMD EPYC).", "Together these used 4.7 vCPU-minutes."]}}